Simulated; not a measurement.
{"formula": "SrYCuTe2S", "space_group": "Cmcm", "property": "band gap", "method": {"name": "HSE06, without phonons or spin–orbit coupling, but for the values that name the coupling", "program": "dft", "known_error": "In our tests on 80 compounds of Cu or Ag, HSE06 missed the measured gap by 0.35 eV on average, and was usually too narrow."}, "notes": ["The change that spin–orbit coupling makes to the gap is from HSE06 made self-consistent with it.", "Coordinates of k are in the reciprocal axes of the conventional cell."], "values": {"band_gap_eV": 1.25, "gap_type": "indirect", "valence_top_at": "Γ", "conduction_bottom_at": "zone-boundary point k = (0, 1, 0)", "least_direct_gap_eV": 1.75, "least_direct_gap_at": "zone-boundary point k = (0, 1, 0)", "band_gap_with_spin_orbit_eV": 1.04, "least_direct_gap_with_spin_orbit_eV": 1.62}, "structure": {"cell": {"a": 4.191, "b": 14.253, "c": 10.485}, "sites": [["Sr", "4c", 0, 0.2793, 0.25], ["Y", "4a", 0, 0, 0], ["Cu", "4c", 0, 0.5212, 0.25], ["Te", "8f", 0, 0.3538, 0.5656], ["S", "4c", 0, 0.9357, 0.25]], "relaxed_in": "r²SCAN+rVV10", "starting_structure": "a calculated one from the Open Quantum Materials Database"}, "ground_state": {"method": "r²SCAN+rVV10", "program": "dft", "energy_above_hull_meV_per_atom": 25, "band_gap_eV": 0.8, "band_gap_with_spin_orbit_eV": 0.67, "magnetic_order": "none"}, "run_times": {"this_property": ["HSE06 single point with band energies (12 atoms, 81 k-points, bands at 5 k-points): 55 s on 16 vCPUs (AMD EPYC).", "HSE06 single point (12 atoms, 81 k-points): 2.3 min on 16 vCPUs (AMD EPYC).", "HSE06 single point (12 atoms, 12 k-points): 13 s on 16 vCPUs (AMD EPYC).", "HSE06+SOC single point (12 atoms, 12 k-points): 59 s on 16 vCPUs (AMD EPYC).", "Together these used 70 vCPU-minutes."]}}